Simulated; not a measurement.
{"material": "amorphous SiO₂/largely crystalline HfO₂ with an oxide layer of 75% Ti and 25% Dy", "family": "dipole layers between amorphous silica and largely crystalline hafnia", "design": {"dopant": "Dy", "codopant": "Ti", "share": 75}, "added_cations_1e14_per_cm2": {"Dy": 1.81, "Ti": 5.44}, "method": "Learned potentials made this structure. NEP89 quenched the two films, and PET-MAD relaxed them, and then, with every mass set to 25 u, melted the middle of the stack at 5000 K, held it at 3200 K for 4.5 ps, cooled it to 1400 K in 9 ps and then to 100 K, and relaxed it. r²SCAN in our DFT code at 500 eV (PAW, Γ point, dipole correction) then relaxed it for up to 12 steps, towards 0.12 eV/Å. Atoms tagged 0 stayed where the potentials put them, and those tagged 2 moved as one body. The undoped stacks' and crystalline oxides' values were calculated beforehand in our DFT code, with the same PAW files. A threshold shift is the vacuum step of a blank, which is the same stack with a layer of HfO₂, less this stack's. The learned potential is poor for open 4f shells, so it melted Y in place of Dy, and only the DFT relaxation tells the two apart. There Dy is trivalent, with its 4f electrons held in the core, so their levels are left out of the gap.", "check_against_measurements": "This method missed its check: for six elements, differences between mean shifts were 0.32 V off, where 0.25 was allowed and predicting no change gives 0.44. That supports a large change's direction, and not its size. The other quantities are unchecked. Measured with Dy alone, in other stacks: about −0.25 V from a 1 nm cap, of which an unknown share reached the interface (Van Elshocht et al., Journal of Vacuum Science and Technology B 27, 209, 2009). Measured with Ti alone, in other stacks: about +0.25 V for 1 nm of its oxide (Maeng et al., Applied Physics Letters 96, 082905, 2010).", "limits": "There is no silicon channel, gate metal or fixed charge, and the layer was put at the interface by hand. The potentials have no explicit long-range electrostatics. PET-MAD's energies favour large dipoles more than r²SCAN's do, so it probably exaggerates differences between layers. The slab's free faces can set its gap. The melt's height is fixed by an assumed volume for each oxide, which the added thickness mostly repeats.", "note": "This is one small glass. Its step scatters from glass to glass by 0.6 to 1.2 V, depending on the layer, so only the mean of many is a prediction. A state's shares are as our DFT code divides it among the atoms, and another division would give other shares.", "caution": "Some of these results are doubtful; see the notes after them.", "zero_of_the_shifts": "The blank only adds HfO₂ to HfO₂, which should shift nothing, yet its vacuum step lies 0.26 ± 0.05 V from that of the stack with no layer, for an unknown cause. So the zero of these shifts is unsure by about that much, and those from the blank were mostly more negative than the measured ones. This layer's mean shift is negative from the blank and positive from the stack with no layer, so the calculation doesn't show which way it moves a threshold.", "threshold_shift_of_all_cells_V": {"mean": -0.011, "standard_error": 0.064, "cells": 127, "mean_from_the_stack_with_no_layer": 0.257}, "r2SCAN": {"vacuum_step_hafnia_less_silica_eV": -1.235, "slab_gap_eV": 3.178, "highest_filled_state_shares": {"Si": 0.0, "O": 0.93, "Hf": 0.06, "Dy": 0.0, "Ti": 0.0}, "lowest_empty_state_shares": {"Si": 0.01, "O": 0.2, "Hf": 0.01, "Dy": 0.0, "Ti": 0.78}, "threshold_shift_V": -0.365, "largest_force_left_eV_per_angstrom": 0.143, "dopants": {"Dy": {"effective_coordination_number": 6.07, "oxygen_bond_angstrom": 2.303, "share_of_its_oxygens_on_Si": 0.25, "share_of_its_oxygens_on_Hf": 0.58}, "Ti": {"effective_coordination_number": 4.34, "oxygen_bond_angstrom": 1.861, "share_of_its_oxygens_on_Si": 0.39, "share_of_its_oxygens_on_Hf": 0.43}}, "Si_O_Si_bridges": 43, "oxygens_on_one_Si": 10, "O_O_bonds": 0}, "structure_from_the_learned_potentials": {"cell_angstrom": [10.5, 10.5, 29.0], "elements": "Si Si Si Si O Si O O O O O O O O Si O Si O O O O Si Si O Si O Si Si O Si O Si O O Si O O Si Si O Si O O O Si O Si O O O O O O O O Si O O O Si O O O O O O Si O O O Si O O O O Hf Hf Hf O O Hf O Hf O Hf O O Hf O O Hf Hf O O Hf Hf O O Hf Hf O O O O Hf O O Hf O Hf O O Hf O O O O O O O Hf O O O O Hf Hf O O O O O Hf Hf O O O O O O O O Hf Hf O O Dy O Ti O O O O O Ti O Ti Ti O O Ti Ti Dy O O O O", "tags": "10110101010010101001100110010000001010010001110011011111001011010101111012222222211112211112212111111122111221212121221211121121221112221212222211111111111111111111111", "positions_angstrom": [[7.549, 9.764, 14.458], [0.029, 0.477, 6.38], [3.944, 0.192, 11.68], [1.42, 0.984, 10.038], [0.359, 4.674, 5.741], [10.04, 3.417, 10.864], [9.82, 3.483, 7.763], [0.407, 2.096, 10.587], [0.684, 6.24, 7.95], [4.012, 1.117, 15.353], [0.181, 1.954, 5.728], [3.672, 9.9, 8.032], [7.807, 9.538, 12.867], [10.15, 7.222, 5.752], [4.681, 3.848, 9.741], [7.643, 7.976, 5.83], [10.381, 5.967, 9.324], [6.54, 6.491, 7.628], [8.519, 3.264, 5.46], [2.706, 8.424, 10.052], [0.77, 7.06, 16.37], [5.299, 6.483, 8.64], [2.772, 0.63, 7.43], [4.806, 1.348, 12.357], [8.477, 0.056, 11.731], [7.267, 3.893, 7.682], [9.726, 9.904, 8.901], [6.146, 2.243, 12.046], [4.418, 3.445, 8.131], [9.18, 8.419, 6.256], [9.658, 9.838, 5.58], [4.358, 3.107, 6.561], [4.987, 6.878, 5.549], [2.139, 1.494, 8.659], [0.138, 4.275, 13.647], [1.559, 10.446, 6.588], [4.17, 4.822, 12.863], [0.732, 6.16, 6.32], [6.57, 6.749, 6.039], [4.695, 10.168, 10.365], [3.713, 6.039, 6.212], [9.44, 8.628, 7.875], [3.912, 6.239, 7.816], [5.736, 2.961, 10.61], [4.032, 9.073, 9.381], [2.438, 6.296, 11.456], [8.556, 4.02, 8.637], [9.779, 0.637, 7.824], [3.899, 9.542, 12.818], [3.158, 6.119, 17.634], [2.232, 6.563, 5.819], [0.36, 4.676, 10.215], [5.385, 5.327, 9.742], [1.188, 8.436, 12.331], [8.623, 3.262, 10.057], [1.659, 7.626, 11.0], [7.074, 5.351, 5.389], [8.817, 5.601, 8.96], [9.717, 3.684, 12.428], [9.993, 3.36, 6.151], [0.256, 7.253, 10.24], [2.449, 0.68, 11.256], [3.708, 4.437, 5.864], [0.659, 10.081, 9.664], [3.584, 1.677, 6.472], [4.017, 8.422, 15.631], [7.146, 3.866, 6.057], [3.269, 3.936, 10.602], [5.186, 7.969, 9.236], [8.67, 10.006, 10.177], [2.838, 4.814, 11.935], [5.812, 2.971, 5.827], [0.27, 0.918, 16.095], [0.76, 6.608, 23.558], [7.763, 6.608, 23.551], [4.262, 10.489, 22.08], [6.012, 2.654, 23.181], [7.762, 10.491, 22.082], [6.012, 4.124, 21.788], [9.514, 6.653, 21.595], [9.511, 2.653, 23.188], [8.097, 0.657, 15.149], [0.244, 9.545, 16.833], [9.502, 2.748, 17.645], [9.403, 6.667, 19.333], [6.013, 6.652, 21.595], [9.513, 4.124, 21.797], [5.78, 6.959, 19.408], [9.98, 5.63, 14.279], [2.49, 3.447, 17.904], [7.737, 9.494, 18.37], [7.763, 5.239, 22.078], [7.758, 3.801, 23.608], [0.624, 5.598, 19.885], [0.762, 5.241, 22.084], [9.413, 6.857, 15.774], [2.465, 0.88, 17.985], [8.037, 5.314, 19.83], [2.35, 2.111, 19.575], [2.621, 9.623, 19.127], [4.306, 3.833, 15.856], [6.069, 5.451, 18.091], [2.509, 1.405, 21.598], [2.511, 9.377, 21.797], [7.723, 4.072, 18.005], [1.052, 0.237, 19.983], [4.228, 5.461, 19.922], [0.76, 10.491, 22.084], [6.014, 1.401, 21.598], [5.952, 1.508, 19.385], [2.508, 6.655, 21.6], [0.202, 3.2, 14.91], [4.262, 5.24, 22.079], [2.932, 6.145, 14.903], [4.264, 6.606, 23.554], [5.941, 2.915, 17.707], [9.511, 9.376, 21.792], [4.263, 3.799, 23.606], [3.985, 8.013, 19.44], [6.013, 9.373, 21.791], [4.358, 4.205, 18.098], [6.379, 0.35, 17.782], [6.173, 8.112, 17.598], [0.761, 1.359, 23.559], [5.758, 6.342, 15.176], [9.551, 1.638, 19.488], [2.512, 2.653, 23.184], [7.686, 0.176, 20.006], [7.76, 9.05, 23.608], [0.759, 9.051, 23.609], [1.2, 8.098, 19.348], [5.926, 9.803, 14.79], [2.382, 6.532, 19.536], [2.511, 7.904, 23.185], [4.263, 9.048, 23.608], [0.762, 3.801, 23.611], [7.664, 7.897, 19.662], [7.762, 1.358, 23.558], [4.213, 0.214, 19.952], [4.261, 1.357, 23.553], [2.512, 4.126, 21.795], [9.511, 1.404, 21.601], [6.012, 7.902, 23.181], [9.511, 7.902, 23.181], [7.757, 8.281, 15.236], [9.948, 0.25, 12.46], [2.208, 2.116, 16.176], [2.159, 9.043, 17.164], [3.821, 9.984, 14.582], [0.56, 2.824, 19.834], [6.357, 2.945, 13.475], [7.47, 1.316, 11.704], [1.97, 10.283, 14.412], [7.856, 3.34, 15.946], [9.36, 2.234, 15.903], [8.965, 5.696, 17.402], [2.566, 7.217, 16.33], [5.87, 8.016, 15.822], [9.272, 8.198, 17.543], [1.633, 4.287, 12.937], [4.42, 5.182, 14.621], [0.554, 9.659, 13.463], [6.065, 2.062, 15.486], [4.328, 2.829, 19.626], [9.495, 0.064, 18.151], [10.174, 8.884, 14.925], [7.742, 2.669, 19.511]]}, "structure_after_r2SCAN": {"cell_angstrom": [10.5, 10.5, 29.0], "elements": "Si Si Si Si O Si O O O O O O O O Si O Si O O O O Si Si O Si O Si Si O Si O Si O O Si O O Si Si O Si O O O Si O Si O O O O O O O O Si O O O Si O O O O O O Si O O O Si O O O O Hf Hf Hf O O Hf O Hf O Hf O O Hf O O Hf Hf O O Hf Hf O O Hf Hf O O O O Hf O O Hf O Hf O O Hf O O O O O O O Hf O O O O Hf Hf O O O O O Hf Hf O O O O O O O O Hf Hf O O Dy O Ti O O O O O Ti O Ti Ti O O Ti Ti Dy O O O O", "tags": "10110101010010101001100110010000001010010001110011011111001011010101111012222222211112211112212111111122111221212121221211121121221112221212222211111111111111111111111", "positions_angstrom": [[7.61, 9.548, 14.205], [0.029, 0.477, 6.38], [3.967, 0.159, 11.629], [1.431, 0.945, 10.016], [0.359, 4.674, 5.741], [10.024, 3.343, 10.786], [9.82, 3.483, 7.763], [0.382, 2.038, 10.491], [0.684, 6.24, 7.95], [4.192, 0.711, 15.296], [0.181, 1.954, 5.728], [3.672, 9.9, 8.032], [7.883, 9.336, 12.621], [10.15, 7.222, 5.752], [4.642, 3.861, 9.692], [7.643, 7.976, 5.83], [10.381, 5.96, 9.322], [6.54, 6.491, 7.628], [8.519, 3.264, 5.46], [2.734, 8.436, 10.014], [0.996, 6.212, 15.965], [5.299, 6.483, 8.64], [2.772, 0.63, 7.43], [4.817, 1.289, 12.399], [8.481, 0.052, 11.675], [7.267, 3.893, 7.682], [9.726, 9.904, 8.901], [6.089, 2.244, 11.965], [4.418, 3.445, 8.131], [9.18, 8.419, 6.256], [9.658, 9.838, 5.58], [4.358, 3.107, 6.561], [4.987, 6.878, 5.549], [2.139, 1.494, 8.659], [0.209, 4.169, 13.438], [1.559, 10.446, 6.588], [4.291, 4.677, 12.42], [0.732, 6.16, 6.32], [6.57, 6.749, 6.039], [4.728, 10.237, 10.287], [3.713, 6.039, 6.212], [9.44, 8.628, 7.875], [3.912, 6.239, 7.816], [5.637, 2.882, 10.534], [4.065, 9.083, 9.364], [2.437, 6.331, 11.442], [8.556, 4.02, 8.637], [9.779, 0.637, 7.824], [3.965, 9.386, 12.614], [3.343, 5.555, 17.193], [2.232, 6.563, 5.819], [0.32, 4.647, 10.201], [5.398, 5.313, 9.73], [1.213, 8.561, 12.229], [8.584, 3.218, 10.026], [1.671, 7.661, 10.962], [7.074, 5.351, 5.389], [8.817, 5.601, 8.96], [9.715, 3.473, 12.353], [9.993, 3.36, 6.151], [0.264, 7.246, 10.23], [2.472, 0.689, 11.242], [3.708, 4.437, 5.864], [0.668, 10.041, 9.65], [3.584, 1.677, 6.472], [4.156, 7.969, 15.244], [7.146, 3.866, 6.057], [3.143, 3.972, 10.352], [5.21, 7.97, 9.244], [8.64, 10.08, 10.108], [2.834, 4.802, 11.74], [5.812, 2.971, 5.827], [0.224, 0.642, 15.315], [0.856, 6.081, 23.035], [7.859, 6.081, 23.028], [4.358, 9.962, 21.557], [6.108, 2.127, 22.658], [7.858, 9.964, 21.559], [6.108, 3.597, 21.265], [9.61, 6.126, 21.072], [9.607, 2.126, 22.664], [8.091, 0.482, 14.779], [0.513, 9.536, 16.557], [9.668, 2.533, 17.258], [9.614, 6.341, 18.896], [6.109, 6.125, 21.072], [9.609, 3.598, 21.274], [5.922, 6.492, 18.937], [9.999, 5.544, 13.876], [2.639, 2.872, 17.404], [7.878, 9.063, 17.826], [7.859, 4.712, 21.555], [7.854, 3.274, 23.085], [0.711, 5.01, 19.374], [0.858, 4.714, 21.56], [9.674, 6.653, 15.495], [2.073, 0.322, 17.299], [8.114, 4.933, 19.378], [2.47, 1.482, 18.992], [2.68, 8.947, 18.707], [4.548, 3.407, 15.453], [6.163, 5.036, 17.59], [2.605, 0.878, 21.075], [2.607, 8.85, 21.274], [7.858, 3.782, 17.636], [1.11, -0.364, 19.445], [4.344, 4.923, 19.438], [0.856, 9.964, 21.56], [6.11, 0.874, 21.075], [6.086, 1.062, 18.896], [2.604, 6.129, 21.077], [0.357, 3.136, 14.707], [4.358, 4.713, 21.556], [3.375, 5.588, 14.538], [4.36, 6.079, 23.03], [6.13, 2.51, 17.332], [9.607, 8.849, 21.269], [4.359, 3.272, 23.083], [4.073, 7.459, 19.016], [6.109, 8.847, 21.268], [4.476, 3.724, 17.625], [6.5, -0.049, 17.263], [6.254, 7.703, 17.186], [0.857, 0.832, 23.035], [6.11, 5.995, 14.674], [9.628, 1.279, 19.029], [2.608, 2.126, 22.66], [7.795, -0.299, 19.478], [7.856, 8.523, 23.085], [0.855, 8.524, 23.086], [1.253, 7.468, 19.065], [5.994, 9.449, 14.462], [2.462, 5.901, 19.033], [2.607, 7.377, 22.662], [4.359, 8.521, 23.084], [0.858, 3.274, 23.088], [7.809, 7.483, 19.14], [7.858, 0.832, 23.034], [4.186, -0.262, 19.35], [4.357, 0.83, 23.029], [2.608, 3.599, 21.271], [9.607, 0.878, 21.078], [6.108, 7.375, 22.658], [9.607, 7.376, 22.658], [7.95, 8.177, 15.092], [9.93, 0.283, 12.411], [2.279, 1.785, 15.57], [2.237, 8.377, 16.81], [3.963, 9.64, 14.418], [0.758, 2.272, 19.414], [6.207, 3.13, 13.322], [7.421, 1.292, 11.77], [2.167, 10.21, 14.251], [7.946, 3.1, 15.551], [9.459, 2.085, 15.532], [9.041, 5.455, 17.036], [2.735, 6.604, 15.844], [6.006, 7.622, 15.403], [9.69, 7.935, 17.282], [1.678, 4.17, 12.706], [4.946, 4.635, 14.113], [0.588, 9.725, 13.441], [6.165, 1.68, 15.288], [4.416, 2.286, 19.122], [9.462, -0.093, 17.529], [10.504, 8.564, 14.77], [7.853, 2.267, 19.093]]}, "notes_on_the_results": {"known_limit": "Where our DFT code holds a lanthanide's 4f shell in the core, it uses pslibrary's PAW files with an added f projector. That projector was set by agreement with VASP, so a repeat in VASP isn't wholly independent. "}, "run_times": ["melt and quench of 2 cells with the learned potential PET-MAD, 64 runs (167 atoms): 2,048 to 5,146 s each on 4 vCPUs (AMD EPYC, Intel Xeon).", "r²SCAN relaxation in our DFT code, 127 runs (167 atoms): 100 to 1,174 s each on 16 vCPUs (AMD EPYC, Intel Xeon).", "HSE06 single point in our DFT code, 4 runs (167 atoms): 507 to 1,115 s each on 16 vCPUs (AMD EPYC, Intel Xeon)."]}